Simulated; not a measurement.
{"formula": "LaScPt2Al", "space_group": "I-4m2", "property": "electric field gradients and quadrupole couplings", "method": {"name": "r²SCAN", "program": "dft", "known_error": "These runs use's own PAW data, which differ from the ground state's."}, "notes": ["The gradients are for atoms at rest. Vzz is the tensor's principal value of largest size. A coupling is the size of eQVzz/h, for the isotope's tabulated quadrupole moment Q (Stone, IAEA, INDC(NDS)-0833, 2021).", "Spin–orbit coupling is left out, which can move the gradients at and beside Pt. In our tests it moved some heavy elements' by next to nothing, and Bi's in Bi₂Se₃ by over half.", "We haven't compared a gradient at Pt with measurement, so the known error doesn't cover it."], "caution": "Some of these results are doubtful; see the notes after them.", "structure": {"cell": {"a": 4.211, "c": 11.931}, "sites": [["La", "2a", 0, 0, 0], ["Sc", "2c", 0, 0.5, 0.25], ["Pt", "4e", 0, 0, 0.3848], ["Al", "2d", 0, 0.5, 0.75]], "relaxed_in": "r²SCAN", "starting_structure": "a calculated one from the Alexandria database"}, "values": {"sites": {"La": {"Vzz_1e21_V_per_m2": 11.5, "asymmetry": 0.0, "isotope": "139La", "quadrupole_coupling_size_MHz": 57.1, "highest_NQR_line_MHz": 12.2}, "Sc": {"Vzz_1e21_V_per_m2": 2.69, "asymmetry": 0.0, "isotope": "45Sc", "quadrupole_coupling_size_MHz": 14.3, "highest_NQR_line_MHz": 3.06}, "Pt": {"Vzz_1e21_V_per_m2": 33.7, "asymmetry": 0.63, "Vzz_axis": "at right angles to c"}, "Al": {"Vzz_1e21_V_per_m2": 0.2, "asymmetry": 0.0, "isotope": "27Al", "quadrupole_coupling_size_MHz": 0.699, "highest_NQR_line_MHz": 0.21}}}, "ground_state": {"method": "r²SCAN", "program": "dft", "energy_above_hull_meV_per_atom": 65, "magnetic_order": "none"}, "notes_on_the_results": {"notes": ["By Löwdin's projections in the DFT code, Pt's d orbitals hold 8.99 electrons, and dxy + dx²−y² − (dxz + dyz)/2 − dz² is −0.01, with z along the axis of Vzz. These counts move charge from anions to cations, so they compare only between sites with like neighbours, and to about 0.03 electron. A positive imbalance makes Vzz more positive, but uneven p orbitals, which aren't counted, often outweigh it.", "The gradient at Pt is what is left of large parts that cancel.", "At La, Sc and Al, a coarser mesh of k-points may change the gradient by up to a quarter, or by 0.04 × 10²¹ V/m² where it is small."]}, "run_times": {"this_property": ["r²SCAN single point with electric field gradients (5 atoms, 4,000 k-points): 44 s on 4 vCPUs (Intel Xeon).", "r²SCAN single point with electric field gradients on a coarser k-mesh as a check (5 atoms, 1,944 k-points): 58 s on 4 vCPUs (Intel Xeon).", "r²SCAN single point (5 atoms, 864 k-points): 22 s on 4 vCPUs (Intel Xeon).", "Together these used 8.3 vCPU-minutes."]}}